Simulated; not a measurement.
{"formula": "Rb2Hg(HF2)F4", "space_group": "C2/m", "property": "altermagnetism and spin splitting", "method": {"name": "r²SCAN", "program": "dft", "known_error": "Its classing of a given order agreed with a second analysis for all 137 antiferromagnets in our tests, so it is as sure as the calculated order and structure."}, "notes": ["These values belong to the calculated collinear order, which may well not be the real one, and another order would have others.", "The values leave out spin–orbit coupling.", "The remaining notes are on the crystal's structure and ground state.", "r²SCAN can choose the wrong magnetic order, or give one to a crystal that really has none."], "caution": "The crystal's structure or ground state is in some doubt; see the notes after the results.", "values": {"is_altermagnet": false, "largest_spin_moment_within_a_sphere_μB": 0.33}, "structure": {"cell": {"a": 7.24, "b": 9.581, "c": 5.548, "beta": 121.64}, "sites": [["Rb", "4g", 0, 0.2865, 0], ["Hg", "2c", 0, 0, 0.5], ["H", "2d", 0, 0.5, 0.5], ["F", "4h", 0, 0.2144, 0.5], ["F", "4i", 0.1809, 0, 0.9346], ["F", "4i", 0.38, 0, 0.5755]], "relaxed_in": "r²SCAN", "starting_structure": "a calculated one from the Alexandria database"}, "ground_state": {"method": "r²SCAN", "program": "dft", "energy_above_hull_meV_per_atom": 26, "magnetic_order": "antiferromagnetic", "kind_of_order_is_decided_in_this_method": false}, "notes_on_the_results": {"notes": ["In the calculated order, spins are opposed in all of the Hg–Hg pairs at 5.55 Å and in half at 6.00 Å. The real crystal's pattern can be another.", "It isn't an altermagnet, since a translation takes one spin's atoms to the other's, which makes the two spins' bands the same at every k-point. None of the orders that were searched is one.", "The remaining notes are on the crystal's structure and ground state.", "The magnetic order is undecided, since the lowest states are too close to rank with confidence.", "The gap depends on the order: in r²SCAN and on the same k-points, another state, with a net moment of 1.0 μB per formula unit, has a gap that is 0.09 eV narrower.", "At its size, the gap in r²SCAN is typically 20 to 40% too narrow, by our tests, and can be under half the real one."]}}